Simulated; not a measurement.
{"formula": "CdSiP2", "space_group": "I-42d", "property": "the electronic and static permittivities, Born charges and optical vibrations at Γ", "method": {"name": "the dielectric response, starting from the crystal as relaxed in r²SCAN", "program": "our DFT code", "run_in": "r²SCAN", "as_run": ["Our DFT code calculated the response to a field and the vibrations at Γ by perturbation theory in r²SCAN, for the relaxed crystal. The k-mesh may be coarse for the vibrations. It wasn't refined further, since a small error in their forces would change the static permittivity by under 4%."], "by_quantity": ["birefringence: r²SCAN, of the electrons alone, at long wavelengths; in size", "refractive index: r²SCAN, of the electrons alone, at long wavelengths"], "in_general": "Perturbation theory gives the electronic permittivity and, except in most magnets, the Born charges. Where it can't take the ground state's functional, another stands in. Harmonic vibrations give the ions' part. Against measurements, r²SCAN's electronic permittivity was typically 5% off (HSE06's 2%), at worst 31% high or 66% low, and the top frequency 3%. Across 120 crystals, r²SCAN's static permittivity was typically 4% off below 20, and 21% above. Our DFT code gives the electrons' response and force constants. A repeat uses VASP. Our own scripts take slopes where runs give only forces or Berry phases, impose symmetry and sum rules, find the modes, and apply Gonze and Lee's formulas."}, "notes": ["Our DFT code calculated the response to a field and the vibrations at Γ by perturbation theory in r²SCAN, for the relaxed crystal. The k-mesh may be coarse for the vibrations. It wasn't refined further, since a small error in their forces would change the static permittivity by under 4%."], "structure": {"cell": {"a": 5.694, "c": 10.482}, "sites": [["Cd", "4a", 0, 0, 0], ["Si", "4b", 0, 0, 0.5], ["P", "8d", 0.2962, 0.25, 0.125]], "relaxed_in": "r²SCAN", "starting_structure": "a calculated one from the Open Quantum Materials Database"}, "values": {"electronic_permittivity": 9.6, "static_permittivity": 12.1, "refractive_index": 3.098, "birefringence": 0.044, "lowest_optical_vibration_at_Γ_in_cm⁻¹": 69, "highest_vibration_at_Γ_without_the_longitudinal_shift_in_cm⁻¹": 478, "highest_vibration_at_Γ_with_the_longitudinal_shift_in_cm⁻¹": 503}, "notes_on_the_results": {"notes": ["Electronic permittivity ε∞, with the ions held: 9.69 in the plane of a and b and 9.41 along c, with a mean of 9.60. Well below the gap and above the vibrations, the mean gives a refractive index of 3.098, and the birefringence is 0.044, with the lower index for a field along c.", "Born charges in e, as means over directions: Cd +2.01 (principal values +1.68, +2.18 and +2.18), Si +2.34, P −2.18 (principal values −2.52, −2.16 and −1.85).", "Static permittivity, with the ions free and the cell held: 12.3 in the plane of a and b and 11.8 along c, with a mean of 12.1. Of the 2.52 that the ions add to the mean, 0.62 comes from the vibration at 478 cm⁻¹ (kinetic energy 53% Si and 47% P), 0.56 from that at 154 cm⁻¹ (36% Cd, 34% P and 30% Si) and 0.39 from that at 296 cm⁻¹ (85% P). The polar vibrations' mean frequency, weighted by what each adds and taken over inverse squares, is 232 cm⁻¹. That leaves out those under 110 cm⁻¹, which together add only 0.03.", "Optical vibrations at Γ, without the longitudinal shift, in cm⁻¹: 69* (×2), 88, 110*, 154* (×2), 250* (×2), 279* (×2), 296, 296*, 315, 322, 382, 442, 446* (×2), 478* (×2), 478*. Those marked * are infrared-active. The lowest one's kinetic energy is 83% Cd and 15% P, and the highest one's 55% P and 45% Si. With the field that a long polar wave brings, the highest frequency in any direction is 503 cm⁻¹, and that vibration's kinetic energy is 55% Si and 45% P."]}, "run_times": {"this_calculation": ["Our DFT code, r²SCAN DFPT Γ-point phonons, permittivity and Born charges with their ground state (8 atoms, 5×5×5 k-mesh, 5×5×5 k-mesh for the density and further k-points of its own for the field's response): 20 s on 16 vCPUs (AMD EPYC)."]}}